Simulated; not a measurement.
{"formula": "C", "space_group": "Fd-3m", "property": "barrier to an atom's migration", "of": {"atom": "C", "mechanism": "vacancy", "path": "the easiest"}, "method": {"name": "r²SCAN in a supercell, on paths from nudged elastic bands in the learned potential PET-MAD", "program": "The DFT code, with UPET 0.3.1 and ASE 3.30 for the paths"}, "notes": ["The barrier is the least energy, above the lowest form of one isolated vacancy, at which the hops that were found join into an endless path. The energy to make the vacancy, its binding to other defects, and zero-point motion are left out.", "The supercell has 54 atoms and repeats every 7.6 Å, with the crystal's lattice held. The supercell is neutral, but its vacancy may pass charge to the crystal's bands, and a real one may be charged.", "The potential's own values and the size corrections come from structures that the learned potential PET-MAD relaxed and DFT didn't. The potential was trained on r²SCAN.", "Each energy has its own size correction, for the strain between the defect and its periodic copies, which the potential finds in a cell of 324 atoms.", "The search follows a limited number of forms and hops, and can miss a lower path.", "Fixed settings of the search for hops, unless a run says otherwise: BFGS relaxes the defect's forms to 0.015 eV/Å or for 150 steps, whichever comes first. A band starts with 5 to 9 images between its ends, and has springs of 1 eV/Å² and the improved tangent. FIRE moves it to 0.3 eV/Å or for 25 steps, and then, with its top image climbing and looser limits for the others, to 0.04 eV/Å or for 80 steps. A band that passes a resting place is split there. A top image that hasn't settled is then moved on its own, by BFGS. A hop is given up if its ends relax to other places, if over 0.12 eV/Å is left on its top image, or if an atom jumps over 2.2 Å between images. In a larger cell BFGS relaxes each form and saddle to 0.01 eV/Å or for 110 steps, with a saddle kept from moving along its band. Any band still running 120 minutes into the search is stopped, and so is any relaxation at 180 minutes.", "Fixed settings of DFT's correction of a hop: it takes up to 10 quasi-Newton steps, which start from the potential's force constants and move no atom over 0.2 Å. They end once the next is predicted to change the energy by under 0.02 eV, or 0.06 after the last that is allowed, and that change is added. A saddle whose first forces reach 0.15 eV/Å (rms) is also tested by a step off it.", "The remaining notes are on the crystal's structure and ground state.", "A real form can lie above another if it is made at high pressure or temperature. DFT can also misrank two forms, as r²SCAN puts rutile above anatase, and hcp Co above bcc.", "The gap in r²SCAN is typically 20 to 30% too narrow, by our tests."], "caution": "The crystal's structure or ground state is in some doubt; see the notes after the results.", "structure": {"origin_choice": 2, "cell": {"a": 3.56}, "sites": [["C", "8a", 0.125, 0.125, 0.125]], "relaxed_in": "r²SCAN", "starting_structure": "a measured one from the Crystallography Open Database"}, "values": {"barrier_eV": 2.83, "path_crosses_the_crystal": "in all three directions", "hops_calculated_in_DFT": [{"between": "two C sites", "length_Å": 1.54, "direction": "along ⟨111⟩", "saddle_above_the_lowest_form_eV": 2.83}], "neighbours_of_the_moving_atom": {"at_the_limiting_saddle": "2 C at 1.65 Å", "nearest_other_atom_there": "C at 1.94 Å", "nearest_C_there_had_they_not_moved": "1.75 Å", "nearest_C_when_it_is_on_its_lattice_site": "4 at 1.54 Å"}, "size_correction_in_the_barrier_eV": -0.26, "by_the_learned_potential_alone": {"barrier_eV": 3.36, "energies_along_the_limiting_hop_without_size_correction_eV": [0.0, 0.81, 2.67, 3.63, 2.72, 0.91, 0.01], "limiting_hop_bows_by_Å": 0.3}}, "ground_state": {"method": "r²SCAN", "program": "dft", "energy_above_hull_meV_per_atom": 113, "magnetic_order": "none"}, "notes_on_the_results": {"notes": ["The supercell's net moment is 2.0 μB with the vacancy at rest, and 2.0 at the saddle. Each was started from one pattern of spins, and other states of the spins or orbitals, which weren't searched, could shift the barrier.", "On the potential's vacancy and saddle, r²SCAN found forces of 0.41 eV/Å (rms). Relaxing them in r²SCAN moved atoms by up to 0.16 Å. That took 1 step for the vacancy and 4 steps for the saddle.", "For such a defect a potential can be much farther from DFT than for a simple ion in a salt. The potential's own barrier is rough, as any over 3 eV is, since a potential learns few cells that are so squeezed.", "In the supercell the potential has 3.63 eV for the saddle that limits its own easiest path, and on the same structures, with no atom moved, a second potential, PET-OMat, has 3.45 eV.", "The remaining notes are on the crystal's structure and ground state.", "Another structure of this formula, a measured one (COD 1200018) in space group R-3m, whose strongest bonds, judged by their lengths, form layers, lies 113 meV per atom below the crystal."]}, "run_times": {"this_property": ["The learned potential PET-MAD, relaxations and nudged elastic bands for a vacancy's hops (53 atoms, at least 1 path, minima and saddles relaxed again with 323 atoms): 3.8 min on 16 vCPUs (AMD EPYC).", "The learned potential PET-MAD, finite-difference Hessian to precondition DFT's steps, 2 runs (53 atoms): 36 to 37 s each on 4 vCPUs (AMD EPYC).", "r²SCAN single point, 8 runs (53 atoms, 1 k-point, spin-polarised): 34 to 71 s each on 4 vCPUs (Intel Xeon), summing to 5.9 min.", "Together these used 90 vCPU-minutes."]}}